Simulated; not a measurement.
{"formula": "Y3TaO7", "space_group": "C222_1", "property": "point defect", "of": {"defect": "interstitial Ta"}, "method": {"name": "r²SCAN supercell at one k-point, searched from several starting structures in PBEsol, relaxed in VASP, given its energies by single points in our DFT code, corrected for its size, and set against HSE06's band edges", "program": "VASP 6.6.1 for the supercells' structures, with our DFT code for their energies, our DFT code for the band edges and the permittivity, and pydefect 0.10.1 for the correction", "known_error": "This sort of defect wasn't checked systematically, but donors' levels deeper than 0.1 eV were 0.4 eV from measured ones on average, and anion vacancies' 0.6 eV; formation energies were 0.5 eV off for Schottky and Frenkel pairs, nearly all in halides, and a like calculation of neutral oxygen vacancies was 0.8 eV off. All those tests but the oxygen vacancies' had VASP's energies for the supercells, and not our DFT code's. The cells weren't relaxed again in our DFT code, which would usually change the energies only slightly. A capture's relaxation and emission peak are more sensitive to that."}, "notes": ["Charges from +5 to −1 were calculated, in a supercell of 66 atoms whose images lie 9.8 Å apart. There, at one mean-value k-point, away from Γ, VASP relaxed 19 defect structures with PBEsol, and then, with r²SCAN, the best at each charge that the defect held. A relaxation stops, often at its first step in the second functional, once it is predicted to gain under 4 meV more in the first or 8 meV in the second, and that gain is counted. One that runs out of steps may have up to 50 meV left. The size correction (after Kumagai and Oba) uses a static permittivity of 22 to 24 by axis.", "The remaining notes are on the crystal's structure and ground state.", "In a wide-gap oxide of Ti, V, Nb, Ta, Mo or W, the gap in r²SCAN is typically 0 to 15% below the measured edge of absorption, by our tests."], "caution": "Some of these results are doubtful; see the notes after them.", "values": {"host_band_gap_eV": 5.15, "stable_charges": null, "transition_levels": [{"charges": "+5/+4", "above_valence_band_eV": 3.52, "below_conduction_band_eV": 1.62}, {"charges": "+4/+3", "above_valence_band_eV": null, "below_conduction_band_eV": null}, {"charges": "+3/+1", "above_valence_band_eV": null, "below_conduction_band_eV": null}, {"charges": "+1/0", "above_valence_band_eV": 3.94, "below_conduction_band_eV": 1.21}, {"charges": "0/-1", "above_valence_band_eV": 3.95, "below_conduction_band_eV": 1.19}], "formation_energy_with_fermi_level_at_valence_band_top_eV": {"+5": -13.84, "+4": -10.32, "+3": null, "+2": -3.05, "+1": 0.34, "0": 4.28, "-1": 8.23}, "formation_energy_with_fermi_level_in_mid_gap_eV": -0.98, "growth_for_these_energies": {"favours_the_defect": "most", "chemical_potentials_from_elements_at_0_K_eV": {"Ta": 0.0}, "in_equilibrium_with": ["elemental Ta"]}, "opposite_growth": {"chemical_potentials_from_elements_at_0_K_eV": {"Ta": -9.08}, "in_equilibrium_with": ["O₂ gas at 1000 K and 1 bar", "solid Y₂O₃ from the Materials Project"], "adds_to_formation_energy_eV": 9.08}, "unpaired_electrons": {"+5": 0, "+4": 1, "+3": 0, "+1": 0, "0": 1, "-1": 0}, "capture_of_a_carrier": {"charge_before": 1, "captures": "hole", "zero_phonon_line_eV": 3.39, "relaxation_energy_eV": 0.82, "mean_phonon_energy_meV": 62, "huang_rhys_factor": 13.3, "classical_barrier_to_nonradiative_capture_eV": 1.99, "emission_peak_if_radiative_eV": 2.56, "emission_width_at_300_K_eV": 0.58}}, "structure": {"cell": {"a": 7.505, "b": 10.491, "c": 7.432}, "sites": [["Y", "4a", -0.0324, 0, 0], ["Y", "8c", 0.2328, 0.2675, 0.2579], ["Ta", "4a", 0.4982, 0, 0], ["O", "4b", 0, 0.1396, 0.25], ["O", "4b", 0, 0.433, 0.25], ["O", "4b", 0, 0.8712, 0.25], ["O", "8c", 0.1804, 0.3717, 0.5425], ["O", "8c", 0.2046, 0.3772, 0.9755]], "relaxed_in": "r²SCAN", "starting_structure": "a measured one from the Crystallography Open Database"}, "ground_state": {"method": "r²SCAN", "program": "our DFT code", "energy_above_hull_meV_per_atom": 0, "magnetic_order": "none"}, "notes_on_the_results": {"notes": ["Aligned by the mean electrostatic potential, HSE06's valence-band top lies 0.73 eV below r²SCAN's, and its conduction-band bottom 0.34 eV above r²SCAN's, whose gap is 4.08 eV with the supercell's settings. These values leave out spin–orbit coupling, which narrows the ground state's gap by 0.07 eV. Unless it is said below, a deep level stays put while those edges move, so its depth changes by that edge's shift.", "The formation energies and levels are from single points in our DFT code with r²SCAN, at the same k-point, on the structures that VASP relaxed: the perfect cell's and the defect's at charges of +5, +4, +3, +2, +1, 0 and −1. The elements' energies are our DFT code's too, as the chemical potentials are. The structures, the spins, the orbitals that decide which states count and the relaxation that follows a capture are VASP's. So are r²SCAN's own gap and band edges above, and the energy by which the perfect crystal traps a carrier, which therefore compares only roughly with the energies here.", "At a charge of +4, with one unpaired electron and 60% of the atoms' spin on one Ta, it has 7 O at 2.00 to 2.24 Å, and one O atom has moved 0.9 Å towards it. At a charge of +1, it has 7 O at 2.06 to 2.32 Å. At a charge of +5, it has 7 O at 1.93 to 2.25 Å, and 2 O atoms have moved 0.8 to 0.9 Å towards it. At a charge of 0, with one unpaired electron and 67% of the atoms' spin on three Ta, it has 7 O at 2.08 to 2.34 Å. At a charge of −1, it has 7 O at 2.11 to 2.36 Å and 1 Ta at 2.57 Å.", "At a charge of +1 the defect can capture a hole from the valence-band top, which frees 3.39 eV. The atoms then move, by 2.2 amu^½ Å in mass-weighted distance, and give 0.82 eV to phonons, so the emission peaks at 2.56 eV. Of that relaxation, 0.36 eV is the correction for the cell's size, mostly for the ions' polarisation beyond it. The motion and its forces are only those within the cell. By the forces that set off that motion, the phonons' mean energy is 62 meV, and so the Huang–Rhys factor is 13. That makes the band 0.53 eV wide at half its height in the cold, and 0.58 eV at 300 K. The two states' parabolas cross 2.0 eV up, which is the classical barrier to capture without light. Any error in HSE06's gap passes into these energies. This capture is at the level (+2/+1), 3.39 eV above the valence-band top and 1.76 eV below the conduction-band bottom. That isn't among the levels above, since the state at a charge of +2 misses being stable by 0.16 eV where it comes nearest. In that state, with one unpaired electron and 71% of the atoms' spin on two Ta, it has 7 O at 2.06 to 2.31 Å. Stiff modes rule the phonons' mean energy, so the Huang–Rhys factor is a lower bound. The hole is taken from its band's edge, though by this method it first traps itself in this crystal, by 0.67 eV, which would lower the zero-phonon line by as much. In our tests in GaN, this method's emission peaks were 0.15 to 0.9 eV too low.", "Where Ta has a partly filled d or f shell, its levels are less sure, since r²SCAN misplaces such a shell. At a charge of +5 the correction for the cell's size is 2.7 eV. It takes the charge as a point, and hasn't been tested here at so high a charge, so what rests on that state is less sure than usual.", "The closed shell at a charge of +3 came out unstable beside a stable open one, from whose structure it wasn't started. So a lower form or spin of it may have been missed, and its energy and levels aren't settled.", "These numbers aren't settled, and are only for information. The charges that came out stable are +5, +4, +1, 0 and −1. With the Fermi level at the valence-band top, the formation energy came out at −6.61 eV at a charge of +3. Counted from the valence-band top, the runs put the level (+4/+1) at 3.55 eV.", "O₂ is taken as no richer than at 1000 K and 1 bar, and all else is at 0 K. With the Fermi level less than 2.77 eV above the valence-band top its energy is below zero, so it would form until it had pushed the Fermi level back.", "The size correction reaches 2.7 eV, so the energy at a charge of +5 and +4 is less sure. The charge 0 is stable by only 0.01 eV, which is within this method's error, so it may not be stable at all. Its structure at a charge of +3 isn't described here, and may differ by bonds that are broken or made. Each charge's spin was chosen in PBEsol, at a k-point that splits degenerate levels, so a higher one may be the true one. Only its likeliest places were calculated, so a lower one may have been missed. Only the nearest neighbours are listed, so longer bonds may be left out. In such a compound of Ta, HSE06's gap may be too wide as well as too narrow, and the levels' depths err with it. The edges' error also passes into the formation energies of charged states, and of those with a shallow or localised carrier.", "Another form of this crystal is 1 meV per atom lower, so this one may be unstable to a distortion that this supercell can't hold."]}, "run_times": {"this_property": ["Our DFT code, r²SCAN single point, 9 runs: from 15 s (22 atoms, 36 k-points) to 92 s (67 atoms, 1 k-point, spin-polarised) on 4 vCPUs, summing to 8.2 min.", "Our DFT code, HSE06 single point with band energies (22 atoms, 3×3×3 k-mesh, bands at 4 k-points): 82 s on 16 vCPUs (AMD EPYC).", "Our DFT code, r²SCAN single point with band energies (22 atoms, 64 k-points, bands at 4 k-points): 20 s on 4 vCPUs (AMD EPYC).", "Our DFT code, r²SCAN DFPT Γ-point phonons, permittivity and Born charges with their ground state (22 atoms, 36 k-points, further k-points of its own for the field's response): 81 s on 16 vCPUs (AMD EPYC).", "pydefect, finite-size charge corrections, 25 runs: 2 to 3 s each on 4 vCPUs (AMD EPYC), summing to 65 s.", "Its runs, timed or not, include those on the perfect crystal, and any on an element, but not those behind its hull of competing phases."]}}